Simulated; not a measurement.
{"formula": "Ba3V2O8", "space_group": "R-3m", "property": "band gap", "method": {"name": "HSE06, without phonons or spin–orbit coupling, but for the values that name the coupling", "program": "dft", "known_error": "In our tests on 35 oxides of early transition metals to which it gave over 4 eV, HSE06's gap was always wider than the measured one, mostly an edge of absorption, by 1.0 eV on average."}, "notes": ["Coordinates of k are in the reciprocal axes of the conventional cell."], "values": {"band_gap_eV": 5.38, "gap_type": "indirect", "valence_top_at": "zone-boundary point k = (0, 0, 1.5)", "conduction_bottom_at": "zone-boundary point k = (0.5, 0, 0.5)", "least_direct_gap_eV": 5.55, "least_direct_gap_at": "zone-boundary point k = (0.5, 0, 0.5)", "band_gap_with_spin_orbit_eV": 5.37}, "measured": ["Measured: band gap 3.8 eV (powder, diffuse reflectance).", "Measured: optical gap 4.0 eV (rhombohedral, fundamental absorption boundary, optical absorption).", "Measured: optical gap 3.57 eV (powder, diffuse reflectance edge)."], "structure": {"cell": {"a": 5.79, "c": 21.345}, "sites": [["Ba", "3a", 0, 0, 0], ["Ba", "6c", 0, 0, 0.2051], ["V", "6c", 0, 0, 0.4072], ["O", "6c", 0, 0, 0.3277], ["O", "18h", 0.161, 0.839, 0.5657]], "relaxed_in": "r²SCAN", "starting_structure": "a measured one from the Crystallography Open Database"}, "ground_state": {"method": "r²SCAN", "program": "dft", "energy_above_hull_meV_per_atom": 0, "band_gap_eV": 4.19, "magnetic_order": "none"}, "notes_on_the_results": {"notes": ["The gap with spin–orbit coupling is HSE06's, less the 0.01 eV that the coupling takes from the gap in r²SCAN on this structure."]}, "run_times": {"this_property": ["HSE06 single point with band energies (13 atoms, 25 k-points, bands at 3 k-points): 45 s on 16 vCPUs (AMD EPYC).", "r²SCAN+SOC single point with band energies (13 atoms, 4×4×4 k-mesh, with a search for the band edges): 74 s on 16 vCPUs (AMD EPYC).", "Together these used 32 vCPU-minutes.", "Of these, the runs added for a study of the band edges with spin–orbit coupling used 20 vCPU-minutes."]}}